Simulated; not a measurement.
{"formula": "AuSeO3", "space_group": "P-1", "property": "surface energy and band edges", "of": {"face": "(0 0 1)", "termination": "half a plane of Au, with O at 0.31 Å beneath it as cut"}, "method": {"name": "r²SCAN+rVV10 on a slab, with HSE06 for the band edges that are marked so", "program": "dft", "known_error": "In our tests on ten faces, ionisation energies were on average 0.4 eV off in HSE06 and 0.8 in r²SCAN, and up to 1.1 and 1.7 too low (MgO), and seven faces' affinities 0.3 and 0.4 eV off on average, and up to 0.9 and 1.2; the surface energy is untested."}, "notes": ["Layers, chains or molecules can stay where the learned potential left them, with forces under the limit, so the outer atoms' moves are unsure.", "The cut leaves half of one plane on each side, and a face that ends in a whole plane can have very different values.", "The cut breaks 4.7 Au–O (1.99 Å) bonds per nm², for the two new faces together.", "The slab is bare and stoichiometric. A learned potential (PET-OMat) chose its cut and starting positions, from which r²SCAN+rVV10 relaxed it, with its middle held. A reconstruction may have been missed.", "The remaining notes are on the crystal's structure and ground state.", "In our tests on compounds of Rh, Ir, Pd, Pt or Au with oxygen or a halogen, the gap in r²SCAN+rVV10 was typically 30 to 50% narrower than HSE06's, which may itself be too wide.", "With spin–orbit coupling a gap in r²SCAN+rVV10 is usually too narrow, so it needn't be nearer the real one than the gap without."], "caution": "Some of these results are doubtful; see the notes after them.", "values": {"surface_energy_J_per_m2": 0.4, "ionisation_energy_eV": 6.85, "electron_affinity_eV": 5.46, "ionisation_energy_hse06_eV": 7.39, "electron_affinity_hse06_eV": 5.1, "gap_at_face_eV": 1.39, "tensile_surface_stress_averaged_over_directions_N_per_m": 0.6, "outer_atoms_move_out_from_slab_middle_A": {"Au": -0.27}}, "structure": {"cell": {"a": 4.481, "b": 4.754, "c": 7.35, "alpha": 80.81, "beta": 79.92, "gamma": 87.64}, "sites": [["Au", "1a", 0, 0, 0], ["Au", "1b", 0, 0, 0.5], ["Se", "2i", 0.4573, 0.6063, 0.2477], ["O", "2i", 0.1781, 0.6284, 0.1081], ["O", "2i", 0.265, 0.663, 0.4571], ["O", "2i", 0.3893, 0.0554, 0.8208]], "relaxed_in": "r²SCAN+rVV10", "starting_structure": "a calculated one from the Alexandria database", "slab": {"atoms": 80, "thickness_A": 28.6, "surface_cell": {"a": 4.48, "b": 9.51, "gamma": 87.6}}}, "ground_state": {"method": "r²SCAN+rVV10", "program": "dft", "energy_above_hull_meV_per_atom": 33, "magnetic_order": "none"}, "notes_on_the_results": {"notes": ["Relaxing moves Au atoms by up to 1.2 Å, so the values are of a face that has rearranged, and may no longer end as it was cut.", "The values leave out spin–orbit coupling, which takes the crystal's gap from 1.39 to 1.25 eV, and can move both band edges.", "The remaining notes are on the crystal's structure and ground state.", "The crystal's relaxation moved far from the starting structure.", "Learned potentials relaxed some other structures of this formula and put them higher, and DFT didn't calculate them, so one may still be lower."]}, "run_times": {"this_property": ["The learned potential PET-OMat, first guess at the structure, which DFT may not use (10 atoms): 13 s on 4 vCPUs (AMD EPYC).", "The learned potential PET-OMat, screening and relaxations of candidate slabs, 3 runs (at most 128 atoms): from 90 s (1 face) to 7.4 min (14 faces) on 16 vCPUs, summing to 11 min.", "r²SCAN+rVV10 relaxation in a fixed cell, 6 runs (cell with vacuum): from 25 s (50 atoms, 12 k-points, 3 steps) to 64 s (60 atoms, 8 k-points, 10 steps) on 16 vCPUs (AMD EPYC), summing to 4.6 min.", "r²SCAN+rVV10 single point, 9 runs: from 9 s (20 atoms, 60 k-points) to 50 s (80 atoms, 15 k-points, cell with vacuum) on 16 vCPUs (AMD EPYC), summing to 3.4 min.", "r²SCAN+rVV10 single point, 2 runs: 11 s (10 atoms, 90 k-points) and 15 s (30 atoms, 6 k-points, cell with vacuum) on 4 vCPUs (AMD EPYC).", "r²SCAN+rVV10 single point (10 atoms, 90 k-points): 12 s on 4 vCPUs (AMD EPYC).", "r²SCAN+rVV10 single point with band energies, 3 runs (15 k-points, cell with vacuum): from 53 s (50 atoms, bands at 35 k-points) to 1.9 min (80 atoms, bands at 26 k-points) on 16 vCPUs (AMD EPYC), summing to 3.8 min.", "r²SCAN+rVV10 single point with band energies, 2 runs (10 atoms, bands at 1 k-point): 9 s (60 k-points) and 13 s (108 k-points) on 4 vCPUs (AMD EPYC).", "HSE06 single point with band energies (10 atoms, 108 k-points, bands at 5 k-points): 33 s on 16 vCPUs (AMD EPYC).", "HSE06 single point, 3 runs (6 k-points, cell with vacuum): from 35 s (30 atoms) to 2.1 min (60 atoms) on 16 vCPUs (AMD EPYC), summing to 3.7 min.", "Together these used 7.4 vCPU-hours.", "These runs were for 3 cuts of its faces together."]}}